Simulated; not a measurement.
{"material": "NaTaO₃/KNbO₃ on KTaO₃(001)", "family": "junctions of perovskite oxides", "design": {"substrate": "KTaO3", "face": "001", "first": "NaTaO3", "second": "KNbO3"}, "junction": "NaTaO₃/KNbO₃ on KTaO₃(001)", "structure": "perovskite", "substrate": "KTaO₃", "face": "(001)", "method": {"program": "dft", "version": "0.2.0 for most permittivities and relaxations of superlattices", "settings": "PAW at 520 eV. Each layer is relaxed in r²SCAN as a strained bulk crystal. Its band edges are those of a dielectric-dependent hybrid, which is PBE0 with its share of exact exchange set once to the inverse of the layer's electronic permittivity in r²SCAN. r²SCAN adds the shifts from a finer k-mesh and from spin–orbit coupling. The potentials at the atoms of an r²SCAN superlattice line up the two layers, whose middles are held while the interfaces relax, and the barriers are the mean of its two interfaces'."}, "check_against_measurements": {"summary": "The barrier for holes was compared with five measured junctions (Schafranek et al., 2011; Treske et al., 2015; Baniecki et al., 2017; Kim et al., 2019; Hoffmann et al., 2026), which are too few for a verdict. Two of the five are photoemission values that their authors think 0.3 and 0.4 eV too small, and two more junctions were left out since laboratories disagree. Its mean error was 0.58 eV in a value, more than the measured values' mean size of 0.34 eV, and 0.43 eV in a change between two junctions, which beats predicting no change (0.73 eV) only through one of the five. Two barriers calculated as 1.1 eV were measured as 0.16 and 0.30 eV, and one calculated as −0.54 eV as 0.15 eV. HSE06, which hadn't been chosen beforehand, did better on the same five, with 0.37 eV in a value and 0.16 eV in a change. The barrier for electrons did worse than predicting no change, with a mean error of 1.2 eV on six junctions, whose values were derived from valence offsets and gaps, or from tunnelling fits that their authors call underestimates (Kim et al., 2017 and 2019; Cho et al., 2021). Alloys and the gaps are unchecked.", "properties": {"barrier for holes": {"bar": "missed, with too few cases, an error in a change of 0.43 eV, against a bar of 0.35 and 0.73 for predicting no change, and an error in a value of 0.58 eV, against a bar of 0.17", "least_change_taken_as_resolved": "0.75 eV"}}, "failed": {"barrier for electrons": "an error in a change of 0.83 eV, against a bar of 0.13 and 0.27 for predicting no change"}}, "warnings": "An alloy is one small ordered cell, the interfaces are undoped, and the atoms don't vibrate. Whether a layer could be grown, or would relax its strain, separate or take another structure, is untested. Each bulk layer keeps a centre of inversion, so a ferroelectric is calculated unpolarised. The superlattice's free planes can polarise. In five junctions with a titanate, barring their moves in the plane changed the r²SCAN line-up by up to 0.05 eV. Relaxed in the DFT code's r²SCAN, eleven alloys' lattice constants lay from 0.1% below to 0.8% above the interpolated ones, so an alloy's strains can be out by that much. Two B cations in equal amounts are in rock-salt order, whose gap may be far from a random alloy's. The layers share an AO plane at one interface and a BO₂ plane at the other, and the barriers are the mean of the two. Those planes leave no charge even where the cations' valences differ, so any electron gas is left out.", "definitions": "The barrier for electrons is the second layer's conduction edge less the first's, and that for holes is the first's valence edge less the second's. Of the four methods, the last is the result, and the only one that the check against measurements speaks of. The substrate only sets the lattice in the plane. Strain is positive under tension, against a lattice that in an alloy is interpolated linearly between calculated ones.", "barriers_from_the_first_layer_into_the_second_eV": {"r²SCAN": {"electrons": -0.887, "holes": 0.017}, "HSE06": {"electrons": -0.991, "holes": 0.046}, "dielectric-dependent hybrid": {"electrons": -1.069, "holes": -0.16}, "that hybrid with spin–orbit coupling": {"electrons": -0.99, "holes": -0.172}}, "calculated_alignment": "straddling (type I)", "layers": [{"material": "NaTaO₃", "is_an_ordered_model_of_an_alloy": false, "strains_along_the_cell_vectors_in_the_plane_percent": [2.79, 2.79], "principal_strains_in_the_plane_percent": [2.79, 2.79], "strain_along_the_growth_percent": -0.48, "mean_bonds_A": {"Ta–O": 1.997}, "mean_B_O_B_angles_degrees": {"in the plane": 165.2, "across the plane": 158.0}, "electronic_permittivity_r2scan": 4.77, "share_of_exact_exchange": 0.21, "orbitals_of_the_edges_r2scan": {"valence": {"O 2p": 0.999}, "conduction": {"O 2p": 0.023, "Ta 5d": 0.973}}, "gap_eV": {"r²SCAN": 2.822, "HSE06": 3.778, "dielectric-dependent hybrid": 4.176, "that hybrid with spin–orbit coupling": 4.064}, "structure_before_relaxing_A": {"symbols": ["O", "O", "O", "O", "O", "O", "O", "O", "O", "O", "O", "O", "Ta", "Ta", "Ta", "Ta", "Na", "Na", "Na", "Na"], "cell": [[5.643, 0.0, 0.0], [0.0, 5.643, 0.0], [0.0, 0.0, 7.637986]], "positions": [[1.269675, 1.551825, -0.190926], [4.091175, 1.269675, 0.190926], [1.551825, 4.373325, -0.190926], [4.373325, 4.091175, 0.190926], [0.282185, 0.0, 1.909496], [2.539315, 2.8215, 1.909496], [1.269675, 1.551825, 4.009919], [4.091175, 1.269675, 3.628067], [1.551825, 4.373325, 4.009919], [4.373325, 4.091175, 3.628067], [-0.282185, 0.0, 5.728489], [3.103685, 2.8215, 5.728489], [0.0, 0.0, 0.0], [2.8215, 2.8215, 0.0], [0.0, 0.0, 3.818993], [2.8215, 2.8215, 3.818993], [2.8215, 0.0, 1.909496], [0.0, 2.8215, 1.909496], [2.8215, 0.0, 5.728489], [0.0, 2.8215, 5.728489]]}, "structure_after_relaxing_A": {"symbols": ["O", "O", "O", "O", "O", "O", "O", "O", "O", "O", "O", "O", "Ta", "Ta", "Ta", "Ta", "Na", "Na", "Na", "Na"], "cell": [[5.643, 0.0, 0.0], [0.0, 5.643, 0.0], [0.0, 0.0, 7.727827]], "positions": [[1.411101, 1.410439, 7.46953], [4.232601, 1.411061, 0.258297], [1.410399, 4.231939, 7.46953], [4.231899, 4.232561, 0.258297], [0.375909, 0.000317, 1.931957], [2.445591, 2.821817, 1.931957], [1.411101, 1.410439, 4.122211], [4.232601, 1.411061, 3.605616], [1.410399, 4.231939, 4.122211], [4.231899, 4.232561, 3.605616], [5.267091, -0.000317, 5.795871], [3.197409, 2.821183, 5.795871], [0.0, 0.0, -0.0], [2.8215, 2.8215, -0.0], [-0.0, 0.0, 3.863914], [2.8215, 2.8215, 3.863914], [2.860302, 0.000919, 1.931957], [-0.038802, 2.822419, 1.931957], [2.782698, -0.000919, 5.795871], [0.038802, 2.820581, 5.795871]]}}, {"material": "KNbO₃", "is_an_ordered_model_of_an_alloy": false, "strains_along_the_cell_vectors_in_the_plane_percent": [-0.16, -0.16], "principal_strains_in_the_plane_percent": [-0.16, -0.16], "strain_along_the_growth_percent": 0.06, "mean_bonds_A": {"Nb–O": 1.996}, "mean_B_O_B_angles_degrees": {"in the plane": 180.0, "across the plane": 180.0}, "electronic_permittivity_r2scan": 5.73, "share_of_exact_exchange": 0.175, "orbitals_of_the_edges_r2scan": {"valence": {"O 2p": 1.0}, "conduction": {"Nb 4d": 1.0}}, "gap_eV": {"r²SCAN": 1.952, "HSE06": 2.834, "dielectric-dependent hybrid": 2.947, "that hybrid with spin–orbit coupling": 2.902}, "structure_before_relaxing_A": {"symbols": ["O", "O", "O", "O", "O", "O", "O", "O", "O", "O", "O", "O", "Nb", "Nb", "Nb", "Nb", "K", "K", "K", "K"], "cell": [[5.643, 0.0, 0.0], [0.0, 5.643, 0.0], [0.0, 0.0, 7.999645]], "positions": [[1.269675, 1.551825, -0.20002], [4.091175, 1.269675, 0.20002], [1.551825, 4.373325, -0.20002], [4.373325, 4.091175, 0.20002], [0.28211, 0.0, 1.999911], [2.53939, 2.8215, 1.999911], [1.269675, 1.551825, 4.199842], [4.091175, 1.269675, 3.799803], [1.551825, 4.373325, 4.199842], [4.373325, 4.091175, 3.799803], [-0.28211, 0.0, 5.999734], [3.10361, 2.8215, 5.999734], [0.0, 0.0, 0.0], [2.8215, 2.8215, 0.0], [0.0, 0.0, 3.999823], [2.8215, 2.8215, 3.999823], [2.8215, 0.0, 1.999911], [0.0, 2.8215, 1.999911], [2.8215, 0.0, 5.999734], [0.0, 2.8215, 5.999734]]}, "structure_after_relaxing_A": {"symbols": ["O", "O", "O", "O", "O", "O", "O", "O", "O", "O", "O", "O", "Nb", "Nb", "Nb", "Nb", "K", "K", "K", "K"], "cell": [[5.643, 0.0, 0.0], [0.0, 5.643, 0.0], [0.0, 0.0, 7.997081]], "positions": [[1.410723, 1.410778, 7.997016], [4.232223, 1.410722, 6.5e-05], [1.410777, 4.232278, 7.997016], [4.232277, 4.232222, 6.5e-05], [0.000109, 3e-06, 1.99927], [2.821391, 2.821503, 1.99927], [1.410723, 1.410778, 3.998606], [4.232223, 1.410722, 3.998476], [1.410777, 4.232278, 3.998606], [4.232277, 4.232222, 3.998476], [5.642891, -3e-06, 5.997811], [2.821609, 2.821497, 5.997811], [0.0, 0.0, 0.0], [2.8215, 2.8215, 0.0], [0.0, 0.0, 3.998541], [2.8215, 2.8215, 3.998541], [2.821574, 6e-06, 1.99927], [-7.4e-05, 2.821506, 1.99927], [2.821426, -6e-06, 5.997811], [7.4e-05, 2.821494, 5.997811]]}}], "superlattice": {"thicknesses_A": {"KNbO₃": 22.0, "NaTaO₃": 25.1}, "atoms_held": [1, 3, 6, 8, 11, 14, 17, 20, 23, 26, 29, 31, 34, 36, 39, 42, 45, 48, 51, 53, 56, 59, 63, 66, 70, 73, 76, 79, 82, 85, 89, 92, 95, 98, 102, 105, 108, 111, 115, 118], "structure_before_relaxing_A": {"symbols": ["O", "O", "O", "O", "O", "O", "O", "O", "O", "O", "O", "O", "O", "O", "O", "O", "O", "O", "O", "O", "O", "O", "O", "O", "O", "O", "O", "O", "O", "O", "O", "O", "O", "Nb", "Nb", "Nb", "Nb", "Nb", "Nb", "Nb", "Nb", "Nb", "Nb", "Nb", "K", "K", "K", "K", "K", "K", "K", "K", "K", "K", "K", "O", "O", "O", "O", "O", "O", "O", "O", "O", "O", "O", "O", "O", "O", "O", "O", "O", "O", "O", "O", "O", "O", "O", "O", "O", "O", "O", "O", "O", "O", "O", "O", "O", "O", "O", "O", "O", "O", "O", "Ta", "Ta", "Ta", "Ta", "Ta", "Ta", "Ta", "Ta", "Ta", "Ta", "Ta", "Ta", "Ta", "Na", "Na", "Na", "Na", "Na", "Na", "Na", "Na", "Na", "Na", "Na", "Na", "Na"], "cell": [[5.643, 0.0, 0.0], [0.0, 5.643, 0.0], [0.0, 0.0, 47.10741]], "positions": [[1.410723, 1.410778, 47.107345], [1.410723, 1.410778, 7.997016], [1.410723, 1.410778, 15.994097], [4.232223, 1.410722, 7.997146], [4.232223, 1.410722, 15.994227], [1.410777, 4.232278, 47.107345], [1.410777, 4.232278, 7.997016], [1.410777, 4.232278, 15.994097], [4.232277, 4.232222, 7.997146], [4.232277, 4.232222, 15.994227], [0.000109, 3e-06, 1.99927], [0.000109, 3e-06, 9.996351], [0.000109, 3e-06, 17.993432], [2.821391, 2.821503, 1.99927], [2.821391, 2.821503, 9.996351], [2.821391, 2.821503, 17.993432], [1.410723, 1.410778, 3.998606], [1.410723, 1.410778, 11.995687], [1.410723, 1.410778, 19.992768], [4.232223, 1.410722, 3.998476], [4.232223, 1.410722, 11.995557], [4.232223, 1.410722, 19.992638], [1.410777, 4.232278, 3.998606], [1.410777, 4.232278, 11.995687], [1.410777, 4.232278, 19.992768], [4.232277, 4.232222, 3.998476], [4.232277, 4.232222, 11.995557], [4.232277, 4.232222, 19.992638], [5.642891, 5.642997, 5.997811], [5.642891, 5.642997, 13.994892], [2.821609, 2.821497, 5.997811], [2.821609, 2.821497, 13.994892], [2.821609, 2.821497, 21.991973], [-0.0, -0.0, -0.0], [-0.0, -0.0, 7.997081], [-0.0, -0.0, 15.994162], [2.8215, 2.8215, 7.997081], [2.8215, 2.8215, 15.994162], [-0.0, -0.0, 3.998541], [-0.0, -0.0, 11.995622], [-0.0, -0.0, 19.992703], [2.8215, 2.8215, 3.998541], [2.8215, 2.8215, 11.995622], [2.8215, 2.8215, 19.992703], [2.821574, 6e-06, 1.99927], [2.821574, 6e-06, 9.996351], [2.821574, 6e-06, 17.993432], [5.642926, 2.821506, 1.99927], [5.642926, 2.821506, 9.996351], [5.642926, 2.821506, 17.993432], [2.821426, 5.642994, 5.997811], [2.821426, 5.642994, 13.994892], [7.4e-05, 2.821494, 5.997811], [7.4e-05, 2.821494, 13.994892], [7.4e-05, 2.821494, 21.991973], [1.411101, 1.410439, 23.665632], [1.411101, 1.410439, 31.393459], [1.411101, 1.410439, 39.121286], [4.232601, 1.411061, 24.182226], [4.232601, 1.411061, 31.910053], [4.232601, 1.411061, 39.63788], [4.232601, 1.411061, 0.258297], [1.410399, 4.231939, 23.665632], [1.410399, 4.231939, 31.393459], [1.410399, 4.231939, 39.121286], [4.231899, 4.232561, 24.182226], [4.231899, 4.232561, 31.910053], [4.231899, 4.232561, 39.63788], [4.231899, 4.232561, 0.258297], [0.375909, 0.000317, 25.855886], [0.375909, 0.000317, 33.583713], [0.375909, 0.000317, 41.31154], [2.445591, 2.821817, 25.855886], [2.445591, 2.821817, 33.583713], [2.445591, 2.821817, 41.31154], [1.411101, 1.410439, 28.04614], [1.411101, 1.410439, 35.773967], [1.411101, 1.410439, 43.501794], [4.232601, 1.411061, 27.529545], [4.232601, 1.411061, 35.257372], [4.232601, 1.411061, 42.985199], [1.410399, 4.231939, 28.04614], [1.410399, 4.231939, 35.773967], [1.410399, 4.231939, 43.501794], [4.231899, 4.232561, 27.529545], [4.231899, 4.232561, 35.257372], [4.231899, 4.232561, 42.985199], [5.267091, 5.642683, 21.991973], [5.267091, 5.642683, 29.7198], [5.267091, 5.642683, 37.447627], [5.267091, 5.642683, 45.175454], [3.197409, 2.821183, 29.7198], [3.197409, 2.821183, 37.447627], [3.197409, 2.821183, 45.175454], [-0.0, -0.0, 23.923929], [-0.0, -0.0, 31.651756], [-0.0, -0.0, 39.379583], [2.8215, 2.8215, 23.923929], [2.8215, 2.8215, 31.651756], [2.8215, 2.8215, 39.379583], [2.8215, 2.8215, -0.0], [-0.0, -0.0, 27.787843], [-0.0, -0.0, 35.51567], [-0.0, -0.0, 43.243497], [2.8215, 2.8215, 27.787843], [2.8215, 2.8215, 35.51567], [2.8215, 2.8215, 43.243497], [2.860302, 0.000919, 25.855886], [2.860302, 0.000919, 33.583713], [2.860302, 0.000919, 41.31154], [5.604198, 2.822419, 25.855886], [5.604198, 2.822419, 33.583713], [5.604198, 2.822419, 41.31154], [2.782698, 5.642081, 21.991973], [2.782698, 5.642081, 29.7198], [2.782698, 5.642081, 37.447627], [2.782698, 5.642081, 45.175454], [0.038802, 2.820581, 29.7198], [0.038802, 2.820581, 37.447627], [0.038802, 2.820581, 45.175454]]}, "structure_after_relaxing_A": {"symbols": ["O", "O", "O", "O", "O", "O", "O", "O", "O", "O", "O", "O", "O", "O", "O", "O", "O", "O", "O", "O", "O", "O", "O", "O", "O", "O", "O", "O", "O", "O", "O", "O", "O", "Nb", "Nb", "Nb", "Nb", "Nb", "Nb", "Nb", "Nb", "Nb", "Nb", "Nb", "K", "K", "K", "K", "K", "K", "K", "K", "K", "K", "K", "O", "O", "O", "O", "O", "O", "O", "O", "O", "O", "O", "O", "O", "O", "O", "O", "O", "O", "O", "O", "O", "O", "O", "O", "O", "O", "O", "O", "O", "O", "O", "O", "O", "O", "O", "O", "O", "O", "O", "Ta", "Ta", "Ta", "Ta", "Ta", "Ta", "Ta", "Ta", "Ta", "Ta", "Ta", "Ta", "Ta", "Na", "Na", "Na", "Na", "Na", "Na", "Na", "Na", "Na", "Na", "Na", "Na", "Na"], "cell": [[5.643, 0.0, 0.0], [0.0, 5.643, 0.0], [0.0, 0.0, 47.10741]], "positions": [[1.44137, 1.406567, 46.982614], [1.410723, 1.410778, 7.997016], [1.374944, 1.410239, 15.983262], [4.232223, 1.410722, 7.997146], [4.197798, 1.41001, 16.001693], [1.439155, 4.23284, 46.979824], [1.410777, 4.232278, 7.997016], [1.37489, 4.231839, 15.983834], [4.232277, 4.232222, 7.997146], [4.197929, 4.231853, 16.002634], [0.061493, -0.000628, 2.014079], [0.000109, 3e-06, 9.996351], [0.005988, 0.000458, 17.99501], [2.750621, 2.822375, 1.99877], [2.821391, 2.821503, 9.996351], [2.763785, 2.819902, 17.982323], [1.37457, 1.413251, 4.028299], [1.410723, 1.410778, 11.995687], [1.39156, 1.39976, 20.046957], [4.193497, 1.410499, 3.980262], [4.232223, 1.410722, 11.995557], [4.199813, 1.407925, 19.940296], [1.37457, 4.229959, 4.028734], [1.410777, 4.232278, 11.995687], [1.393103, 4.243717, 20.045602], [4.193722, 4.232607, 3.980923], [4.232277, 4.232222, 11.995557], [4.20164, 4.231207, 19.936777], [5.618661, 5.643319, 6.004683], [5.642891, 5.642997, 13.994892], [2.820645, 2.821571, 5.997933], [2.821609, 2.821497, 13.994892], [2.924283, 2.824434, 21.962046], [-0.122107, -6e-05, 0.017474], [0.0, 0.0, 7.997081], [0.119197, -0.000601, 15.991787], [2.8215, 2.8215, 7.997081], [2.937034, 2.820716, 15.995127], [0.118642, -0.000999, 4.004844], [0.0, 0.0, 11.995622], [0.128649, -0.001845, 19.987644], [2.931048, 2.820576, 4.001632], [2.8215, 2.8215, 11.995622], [2.9613, 2.819442, 19.978401], [2.816431, -0.00037, 2.005187], [2.821574, 6e-06, 9.996351], [2.878581, -0.00124, 17.98791], [5.65019, 2.82117, 2.011746], [5.642926, 2.821506, 9.996351], [5.701706, 2.820297, 17.989633], [2.84817, 5.642808, 6.009149], [2.821426, 5.642994, 13.994892], [0.023057, 2.821213, 6.011317], [7.4e-05, 2.821494, 13.994892], [0.05759, 2.818822, 21.95068], [1.449178, 1.38117, 23.769758], [1.411101, 1.410439, 31.393459], [1.421592, 1.407306, 39.115559], [4.251454, 1.419374, 24.087929], [4.232601, 1.411061, 31.910053], [4.243752, 1.412699, 39.637907], [4.258901, 1.418517, 0.10892], [1.436004, 4.244431, 23.778095], [1.410399, 4.231939, 31.393459], [1.416196, 4.22974, 39.114786], [4.240584, 4.229411, 24.09235], [4.231899, 4.232561, 31.910053], [4.237984, 4.235667, 39.637488], [4.25741, 4.226377, 0.106042], [0.277592, 0.001396, 25.86526], [0.375909, 0.000317, 33.583713], [0.387809, -0.002573, 41.304113], [2.486185, 2.81196, 25.855022], [2.445591, 2.821817, 33.583713], [2.483201, 2.821751, 41.305299], [1.404967, 1.408943, 28.040783], [1.411101, 1.410439, 35.773967], [1.423828, 1.404996, 43.467733], [4.228199, 1.413318, 27.550115], [4.232601, 1.411061, 35.257372], [4.245592, 1.417062, 43.00487], [1.397614, 4.225264, 28.035329], [1.410399, 4.231939, 35.773967], [1.415806, 4.229805, 43.470535], [4.219774, 4.235803, 27.544582], [4.231899, 4.232561, 35.257372], [4.238018, 4.234576, 43.007259], [5.438194, 5.639229, 21.949961], [5.257373, 5.640081, 29.724], [5.267091, 5.642683, 37.447627], [5.410947, 5.645948, 45.165586], [3.183055, 2.822609, 29.722674], [3.197409, 2.821183, 37.447627], [3.127074, 2.819926, 45.181206], [0.12644, 0.000324, 23.907841], [0.0, 0.0, 31.651756], [-0.101428, 0.000142, 39.394919], [2.915431, 2.822208, 23.936179], [2.8215, 2.8215, 31.651756], [2.720283, 2.821328, 39.357385], [2.736933, 2.820562, 0.003815], [0.103609, 0.00246, 27.815285], [0.0, 0.0, 35.51567], [-0.101894, 0.001495, 43.210786], [2.934225, 2.82428, 27.772504], [2.8215, 2.8215, 35.51567], [2.704907, 2.821793, 43.259025], [2.968932, 0.009541, 25.82405], [2.860302, 0.000919, 33.583713], [2.773675, 0.001976, 41.312563], [5.718196, 2.826759, 25.868968], [5.604198, 2.822419, 33.583713], [5.503945, 2.825631, 41.312304], [2.975233, 5.639524, 21.959977], [2.830611, 5.644834, 29.728089], [2.782698, 5.642081, 37.447627], [2.653081, 5.641416, 45.193493], [0.083471, 2.823389, 29.729148], [0.038802, 2.820581, 37.447627], [-0.094908, 2.822365, 45.188109]]}}, "run_times": ["r²SCAN relaxation of a strained layer in the DFT code, 4 runs (20 atoms): 23 to 30 s each on 16 vCPUs (AMD EPYC, Intel Xeon).", "r²SCAN bands and permittivity of a strained layer in the DFT code, 2 runs (20 atoms): 53 to 69 s each on 16 vCPUs (Intel Xeon).", "r²SCAN, HSE06, dielectric-dependent hybrid and spin–orbit levels of a strained layer in the DFT code, 2 runs (20 atoms): 118 to 128 s each on 16 vCPUs (Intel Xeon).", "r²SCAN relaxation of the superlattice (120 atoms): 344 s on 16 vCPUs (AMD EPYC)."]}